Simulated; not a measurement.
{"formula": "Cu2CdGeTe2Se2", "space_group": "Fmm2", "property": "relaxed structure and formation energy", "method": {"name": "r²SCAN+rVV10", "program": "dft", "known_error": "On compounds with a large volume per atom in our tests, it missed measured formation enthalpies by 0.06 eV per atom and volumes by 1.7% on average. Its competing phases and elements may have used one too. Put on one zero, their energies agreed within 0.13 meV per atom in nine of ten, but about one magnetic run in fifty ended in another state."}, "notes": ["A learned potential took the relaxation's first steps, and DFT finished it. No distortion of lower symmetry was looked for, except any that an order of spins or orbitals brings, so the crystal may be unstable against one.", "The values with spin–orbit coupling rest on a further run, with no atom moved. All the others leave it out.", "The hull is built from a list of measured and predicted phases of these elements, in the same method. Most of those were relaxed by a learned potential and then loosely by DFT, which in a few left the potential's cell as it was.", "In our tests the cohesive energies of 22 transition metals missed by 0.4 eV per atom on average, and a compound carries its elements' errors in proportion.", "The formation energy is relative to fcc Cu, hcp Cd, diamond Ge, trigonal Te and trigonal Se.", "Our list of phases has no other structure of this formula, so none was compared.", "r²SCAN+rVV10 puts Cu's and Ag's filled d levels too high, so such a compound's gap is typically 0.6 to 1.1 eV too narrow, and can close."], "caution": "Some of these results are doubtful; see the notes after them.", "structure": {"cell": {"a": 8.407, "b": 8.452, "c": 11.439}, "sites": [["Cu", "8b", 0.25, 0.25, 0], ["Cd", "4a", 0, 0, 0.2255], ["Ge", "4a", 0, 0, 0.732], ["Te", "8c", 0, 0.2381, 0.8752], ["Se", "8d", 0.2285, 0, 0.6016]], "relaxed_in": "r²SCAN+rVV10", "before_relaxation": {"source": "a calculated one from the Open Quantum Materials Database", "space_group": "Fmm2", "cell": {"a": 8.531, "b": 8.561, "c": 11.624}, "sites": [["Cu", "8b", 0.25, 0.25, 0], ["Cd", "4a", 0, 0, 0.2301], ["Ge", "4a", 0, 0, 0.7304], ["Te", "8c", 0, 0.2362, 0.8765], ["Se", "8d", 0.2313, 0, 0.6017]]}}, "values": {"formation_energy_eV_per_atom": -0.282, "energy_above_hull_meV_per_atom": 30, "cohesive_energy_eV_per_atom": 3.29, "band_gap_eV": 0.0, "states_at_fermi_level_per_eV_per_atom": 0.006, "unenhanced_sommerfeld_coefficient_mJ_per_K2_per_mol_of_atoms": 0.015, "density_g_per_cm3": 5.93, "volume_Å3_per_atom": 25.4, "magnetic_order": "none", "formation_energy_with_spin_orbit_eV_per_atom": -0.277, "band_gap_with_spin_orbit_eV": 0.0, "states_at_fermi_level_with_spin_orbit_per_eV_per_atom": 0.008, "dimensions_of_bonding": 3, "is_polar": true, "nearest_neighbours_Å": {"Cu–Se": 2.42, "Ge–Se": 2.43, "Cu–Te": 2.54, "Cd–Se": 2.69}, "neighbours": {"Cu": "2 Se at 2.42 Å and 2 Te at 2.54 Å [CuSe₂Te₂ tetrahedron, angles 104 to 123°]", "Cd": "2 Se at 2.69 Å and 2 Te at 2.80 Å [CdSe₂Te₂ tetrahedron, angles 105 to 116°]", "Ge": "2 Se at 2.43 Å and 2 Te at 2.59 Å [GeSe₂Te₂ tetrahedron, angles 102 to 113°]", "Te": "2 Cu at 2.54 Å, 1 Ge at 2.59 Å and 1 Cd at 2.80 Å", "Se": "2 Cu at 2.42 Å, 1 Ge at 2.43 Å and 1 Cd at 2.69 Å"}, "shortest_distances_of_other_pairs_Å": {"Cu–Cd": 3.94, "Cu–Ge": 3.99}, "lowest_mixture_of_other_formulas": [{"formula": "Cu3GeTe4", "space_group": "I-42m", "share_of_atoms": 0.429, "formation_energy_eV_per_atom": -0.117, "structure_is_by_analogy": true}, {"formula": "CdSe", "space_group": "P6_3mc", "share_of_atoms": 0.25, "formation_energy_eV_per_atom": -0.726, "structure_is_from": "the Materials Project"}, {"formula": "Cu5Ge2Se7", "space_group": "C2", "share_of_atoms": 0.25, "formation_energy_eV_per_atom": -0.299, "structure_is_by_analogy": true}, {"formula": "GeTe", "space_group": "R-3m", "share_of_atoms": 0.071, "formation_energy_eV_per_atom": -0.069, "structure_is_from": "Alexandria"}], "energy_above_that_mixture_meV_per_atom": 30}, "notes_on_the_results": {"notes": ["The states at the Fermi level are averaged over about 0.1 eV. The mesh of k-points doesn't resolve so few, so they and the Sommerfeld coefficient are only rough.", "Through its 2 Te and 2 Se, Cu shares corners with 4 Cu (Cu–Te/Se–Cu 111 to 122°), 4 Cd and 4 Ge. Through its 2 Te and 2 Se, Cd shares corners with 8 Cu and 4 Ge. Through its 2 Te and 2 Se, Ge shares corners with 8 Cu and 4 Cd.", "No lower state came from starting with parallel spins.", "Any gap is under 0.05 eV, as the valence and conduction bands touch or nearly do.", "With spin–orbit coupling any gap is at most 0.04 eV."]}, "run_times": {"relaxation_and_ground_state": ["The learned potential PET-MAD, first guess at the structure, which DFT may not use (8 atoms): 11 s on 4 vCPUs (AMD EPYC).", "r²SCAN+rVV10 single point, 5 runs (8 atoms): from 14 s (144 k-points, light settings) to 29 s (432 k-points) on 4 vCPUs (AMD EPYC), summing to 1.8 min.", "r²SCAN+rVV10 relaxation (8 atoms, 200 k-points, 6 steps): 16 s on 16 vCPUs (AMD EPYC).", "r²SCAN+rVV10 single point with band energies, 2 runs (8 atoms, 245 k-points): 19 s (bands at 183 k-points) and 50 s (bands at 601 k-points) on 16 vCPUs (AMD EPYC).", "r²SCAN+rVV10 single point with band energies (8 atoms, 245 k-points, bands at 4 k-points): 17 s on 4 vCPUs (AMD EPYC).", "r²SCAN+rVV10 single point with density of states (8 atoms, 5×5×5 k-mesh, 10×10×10 k-mesh for the density of states): 17 s on 16 vCPUs (AMD EPYC).", "r²SCAN+rVV10+SOC single point with density of states (8 atoms, 5×5×5 k-mesh, 10×10×10 k-mesh for the density of states): 1.9 min on 16 vCPUs (AMD EPYC).", "r²SCAN+rVV10+SOC single point with band energies (8 atoms, 5×5×5 k-mesh, bands at 9 k-points): 21 s on 16 vCPUs (AMD EPYC).", "Together these used 72 vCPU-minutes."]}}